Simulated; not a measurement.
{"formula": "LaY7Sc2", "space_group": "Immm", "property": "magnetic ground state among collinear orders", "method": {"name": "r²SCAN", "program": "dft", "known_error": "On metals with no moment on V to Ni or in an f shell in our tests, it told rightly whether a magnet has a net moment or is an antiferromagnet in 4 of 7, gave moments to 7 of 18 that have no magnetic order, and made weak magnets' moments several times too large. Its competing phases and elements may have used any of our builds. Put on one zero, their energies agreed within 0.13 meV per atom in nine of ten, but about one magnetic run in fifty ended in another state."}, "notes": ["The moments are spins alone, and a site's is that within a sphere whose radius is about 0.4 of its atom's shortest bond.", "A label such as Y1 counts that element's sites, in the structure's order.", "r²SCAN can give a metal moments that are too large, or that the real one lacks, and can choose the wrong order."], "caution": "Some of these results are doubtful; see the notes after them.", "values": {"magnetic_order": "antiferromagnetic", "kind_of_order_is_decided_in_this_method": true, "net_moment_μB_per_formula_unit": 0.0, "site_moments_μB": {"Y1": [0.36, -0.36], "Y2": [0.12, -0.12], "Y3": [0.28, -0.28, 0.11, -0.11], "Sc": [0.17, -0.17]}, "list_of_orders": [{"order": "the ground state's order (spins opposed in none of the Sc–Y1 pairs at 3.34 Å, all of the Sc–Y3 pairs at 3.58 Å and none of the Y1–Y1 pairs at 5.42 Å)", "energy_meV_per_magnetic_atom": -26}, {"order": "spins opposed in all of the Y1–Y1 pairs at 5.42 Å (0.3 μB on only 1/5 of the Y and 0.1 μB on Sc)", "energy_meV_per_magnetic_atom": -9.9}, {"order": "another order (0.2 μB on La, 0.4 μB on only 1/5 of the Y and 0.1 μB on Sc)", "energy_meV_per_magnetic_atom": -2.2}, {"order": "parallel spins (0.2 μB on La, 0.4 μB on only 1/5 of the Y and 0.1 μB on Sc)", "energy_meV_per_magnetic_atom": 0}, {"order": "spins opposed in all of the Sc–Y1 pairs at 3.34 Å and all of the Y1–Y1 pairs at 5.42 Å (0.2 μB on only 1/5 of the Y and 0.1 μB on Sc)", "energy_meV_per_magnetic_atom": 5.5}]}, "structure": {"cell": {"a": 5.435, "b": 7.101, "c": 16.707}, "sites": [["La", "2a", 0, 0, 0], ["Y", "2d", 0.5, 0, 0.5], ["Y", "4i", 0, 0, 0.2027], ["Y", "8l", 0, 0.2473, 0.386], ["Sc", "4j", 0.5, 0, 0.3003]], "relaxed_in": "r²SCAN", "starting_structure": "a calculated one from the Alexandria database"}, "ground_state": {"method": "r²SCAN", "program": "dft", "energy_above_hull_meV_per_atom": 65}, "notes_on_the_results": {"notes": ["By their coarse meshes of k-points, the list's energies can be several meV off.", "Spins are parallel out to 5.18 Å, and opposed in all of the Y3–Y3 pairs at 5.23 Å and in all at 5.30 Å. The spins form (011) layers 1.8 to 2.4 Å apart, three up and three down.", "This is the lowest state found from nine collinear starts. The list's distances and energies, per magnetic atom, are from rougher runs with fewer k-points, on the structure relaxed from parallel spins. With the two compared states relaxed and with the full k-points, this state lies 26 meV per magnetic atom below parallel spins. The list leaves out the state without moments, which lies at +13.4. The atoms that count as magnetic here are 3/7 of the Y.", "In its magnetic order, a distortion strains the crystal by up to 0.2%, which is averaged out in the structure that is given."]}}